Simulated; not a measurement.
{"formula": "C6H15Cu6NS5", "space_group": "P-1", "property": "band gap", "method": {"name": "HSE06, without phonons or spin–orbit coupling, but for the values that name the coupling", "program": "dft", "known_error": "In our tests on 80 compounds of Cu or Ag, HSE06 missed the measured gap by 0.35 eV on average, and was usually too narrow."}, "notes": ["Coordinates of k are in the reciprocal axes of the conventional cell."], "caution": "The crystal's structure or ground state is in some doubt; see the notes after the results.", "values": {"band_gap_eV": 2.51, "gap_type": "indirect", "valence_top_at": "zone-boundary point k = (0.5, 0.5, 0)", "conduction_bottom_at": "zone-boundary point k = (0.5, 0, 0)", "least_direct_gap_eV": 2.62, "least_direct_gap_at": "zone-boundary point k = (0.5, 0.5, 0.5)", "band_gap_with_spin_orbit_eV": 2.5}, "structure": {"cell": {"a": 8.472, "b": 8.785, "c": 12.019, "alpha": 68.52, "beta": 83.57, "gamma": 64.74}, "sites": [["N", "2i", 0.1216, 0.1816, 0.4074], ["H", "2i", 0.2148, 0.3087, 0.6411], ["H", "2i", 0.122, 0.6134, 0.3683], ["H", "2i", 0.1827, 0.7834, 0.3706], ["H", "2i", 0.1496, 0.547, 0.5782], ["H", "2i", 0.2722, 0.6713, 0.2649], ["H", "2i", 0.2551, 0.8842, 0.0574], ["H", "2i", 0.3709, 0.3986, 0.6312], ["H", "2i", 0.3673, 0.8599, 0.9266], ["H", "2i", 0.3781, 0.9535, 0.3247], ["H", "2i", 0.4087, 0.2387, 0.4656], ["H", "2i", 0.3837, 0.7574, 0.5268], ["H", "2i", 0.429, 0.4473, 0.4077], ["H", "2i", 0.4642, 0.6976, 0.0696], ["H", "2i", 0.5852, 0.1513, 0.7846], ["H", "2i", 0.4567, 1.0389, 0.7798], ["Cu", "2i", 0.013, 0.1454, 0.1141], ["Cu", "2i", -0.002, 0.3172, 0.88], ["Cu", "2i", 0.0578, 0.3122, 0.2394], ["Cu", "2i", 0.2137, 0.9828, 0.675], ["Cu", "2i", 0.2671, 0.6233, 0.8228], ["Cu", "2i", 0.3142, 0.3875, 0.1483], ["C", "2i", 0.1572, 0.7234, 0.3137], ["C", "2i", 0.2345, 0.4216, 0.6452], ["C", "2i", 0.1559, 0.104, 0.5099], ["C", "2i", 0.3413, 0.7875, 0.0166], ["C", "2i", 0.4135, 0.9618, 0.2334], ["C", "2i", 0.4937, 0.3049, 0.4207], ["S", "2i", 0.0249, 0.108, 0.7936], ["S", "2i", 0.1841, 0.4345, 0.7942], ["S", "2i", 0.232, 0.6543, 0.0052], ["S", "2i", 0.2582, 0.1708, 0.127], ["S", "2i", 0.4554, 0.7276, 0.723]], "relaxed_in": "r²SCAN+rVV10", "starting_structure": "a measured one from the Crystallography Open Database"}, "ground_state": {"method": "r²SCAN+rVV10", "program": "dft", "energy_above_hull_meV_per_atom": 142, "band_gap_eV": 1.52, "magnetic_order": "none"}, "notes_on_the_results": {"notes": ["The gap with spin–orbit coupling is HSE06's, less the 0.01 eV that the coupling takes from the gap in r²SCAN on this structure.", "The remaining notes are on the crystal's structure and ground state.", "The crystal's relaxation moved far from the starting structure.", "Its volume ends 7% smaller than in the measured structure from which it began."]}, "run_times": {"this_property": ["HSE06 single point with band energies (66 atoms, 12 k-points, bands at 7 k-points): 45 s on 32 vCPUs (AMD EPYC).", "r²SCAN single point, 2 runs (66 atoms): 9 s (18 k-points) and 20 s (60 k-points) on 16 vCPUs (AMD EPYC).", "r²SCAN single point with band energies, 3 runs (66 atoms, 18 k-points): from 18 s (bands at 15 k-points) to 61 s (bands at 95 k-points) on 16 vCPUs (AMD EPYC), summing to 2.0 min.", "r²SCAN+SOC single point with band energies (66 atoms, 18 k-points, with a search for the band edges over many further k-points): 48 s on 16 vCPUs (AMD EPYC).", "Together these used 76 vCPU-minutes.", "Of these, the runs added for a study of the band edges with spin–orbit coupling (methods run: r²SCAN, r²SCAN+SOC) used 52 vCPU-minutes.", "A calculation may also rest on runs that weren't added for it."]}}